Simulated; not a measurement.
{"formula": "Rb2K2BeAs2", "space_group": "R-3m", "property": "lattice thermal conductivity", "of": {"temperature_K": 300}, "method": {"name": "the phonons' Boltzmann equation with three-phonon, four-phonon and isotope scattering, and wave-like tunnelling between branches, on forces from r²SCAN+rVV10", "program": "The DFT code, phono3py 4.13 and FourPhonon 1.3, with our own scripts for the force constants", "known_error": "In our test of r²SCAN near 300 K on 44 crystals that are bonded in three dimensions, it lay typically 13% above single crystals' measured values and 50% above polycrystals', and one in ten was off by a factor of 2."}, "notes": ["The crystal is taken as perfectly ordered, and any mixing of its elements on one kind of site, as in a solid solution, would usually lower the conductivity, and greatly if their masses differ widely.", "The conductivity is a mean over directions, for the perfect lattice as it is at 0 K, whether or not that survives to this temperature.", "The force constants were fitted to the forces in 114 randomly displaced supercells, with Born charges found by perturbation theory with r²SCAN.", "The strongest bonds set the cubic forces' share, which says little of a loosely held atom.", "The carriers' medians are weighted by the heat that each mode carries, and that of the free path needn't be the product of the other two. These medians follow whichever modes still carry the heat, so more scattering can raise them.", "Branches are counted from the lowest at each wavevector.", "The phonons' mesh has 1,521 wavevectors, and a listed mode's share of the heat is that of all its equivalent wavevectors together. The modes nearest Γ also stand for the longer waves that the mesh misses, so their shares, and those of the lowest frequencies, depend on the mesh. The four-phonon rates are sampled at random, so the lifetime and share of a mode that is scattered mostly that way can be far off.", "Tunnelling between branches is in the conductivity, and is left out of the shares of the heat and of the medians.", "Wavevectors q are in the reciprocal axes of the conventional cell.", "The remaining notes are on the crystal's structure and ground state.", "The gap in r²SCAN+rVV10 is typically 20 to 30% too narrow, by our tests."], "structure": {"cell": {"a": 5.701, "c": 26.713}, "sites": [["Rb", "6c", 0, 0, 0.2079], ["K", "6c", 0, 0, 0.373], ["Be", "3a", 0, 0, 0], ["As", "6c", 0, 0, 0.0774]], "relaxed_in": "r²SCAN+rVV10", "starting_structure": "a calculated one from the Open Quantum Materials Database"}, "values": {"conductivity_W_per_m_K": 1.1, "conductivity_by_axis_W_per_m_K": {"a": 1.1, "b": 1.1, "c": 1.0}, "isotopically_pure_conductivity_W_per_m_K": 1.1, "conductivity_in_100_nm_grains_W_per_m_K": 0.91, "conductivity_by_axis_within_one_100_nm_grain_W_per_m_K": {"a": 0.93, "b": 0.93, "c": 0.87}, "frequency_below_which_heat_is_carried_in_100_nm_grains_cm-1": {"50%": 37, "90%": 80}, "percent_of_heat_by_the_lowest_three_branches_in_100_nm_grains": 61, "lattice_thermal_diffusivity_mm2_per_s": 0.99, "isochoric_heat_capacity_MJ_per_m3_K": 1.08, "heat_carriers": {"median_free_path_nm": 10, "median_speed_km_per_s": 1.6, "median_lifetime_ps": 5.7, "percent_of_heat_capacity_that_carries_half_the_heat": 2.8}, "frequency_below_which_heat_is_carried_cm-1": {"50%": 34, "90%": 78}, "percent_of_heat_by_frequency_cm-1": {"0 to 10": 6, "10 to 20": 20, "20 to 30": 18, "30 to 40": 17, "40 to 50": 14, "50 to 60": 8, "60 to 70": 3, "70 to 80": 5, "80 to 90": 4, "over 90": 5}, "percent_of_heat_by_branch": {"1": 23, "2": 23, "3": 20, "4": 9, "5": 9, "6": 2, "7 to 21": 14}, "modes_that_carry_the_most_heat": [{"branch": 3, "at": "q = (1/13, 0, 0)", "equivalent_wavevectors": 6, "frequency_cm-1": 17, "speed_km_per_s": 3.2, "lifetime_ps": 32, "percent_of_heat": 4.3}, {"branch": 2, "at": "q = (1/13, 0, 0)", "equivalent_wavevectors": 6, "frequency_cm-1": 10, "speed_km_per_s": 1.8, "lifetime_ps": 58, "percent_of_heat": 2.6}, {"branch": 3, "at": "q = (0, 1/13, 1/3)", "equivalent_wavevectors": 6, "frequency_cm-1": 19, "speed_km_per_s": 3.0, "lifetime_ps": 18, "percent_of_heat": 1.8}, {"branch": 2, "at": "q = (1/13, 0, 1/3)", "equivalent_wavevectors": 6, "frequency_cm-1": 15, "speed_km_per_s": 2.3, "lifetime_ps": 25, "percent_of_heat": 1.4}, {"branch": 3, "at": "q = (1/13, 0, 1/3)", "equivalent_wavevectors": 6, "frequency_cm-1": 20, "speed_km_per_s": 3.0, "lifetime_ps": 13, "percent_of_heat": 1.2}, {"branch": 1, "at": "q = (2/13, 1/13, 1/3)", "equivalent_wavevectors": 12, "frequency_cm-1": 21, "speed_km_per_s": 2.5, "lifetime_ps": 13, "percent_of_heat": 1.2}, {"branch": 3, "at": "q = (1/13, 1/13, 1/3)", "equivalent_wavevectors": 12, "frequency_cm-1": 29, "speed_km_per_s": 2.6, "lifetime_ps": 9.5, "percent_of_heat": 1.2}, {"branch": 2, "at": "q = (1/13, 1/13, 1/3)", "equivalent_wavevectors": 12, "frequency_cm-1": 18, "speed_km_per_s": 2.3, "lifetime_ps": 12, "percent_of_heat": 1.1}], "heat_capacity_weighted_anharmonic_linewidth_percent_of_frequency": 3.2, "cubic_forces_at_classical_thermal_displacements_percent_of_harmonic": 25, "four_phonon_percent_of_heat_carrying_phonons_scattering": 17, "tunnelling_percent_of_conductivity": 10}, "ground_state": {"method": "r²SCAN+rVV10", "program": "dft", "energy_above_hull_meV_per_atom": 2, "magnetic_order": "none"}, "notes_on_the_results": {"notes": ["The conductivity would be 3% lower in the relaxation-time approximation.", "Our own correction for the longest sound waves, which phono3py's mesh samples poorly, gives 7% of the conductivity.", "The grains' walls are taken to scatter every phonon. The conductivity in grains includes 0.11 W/(m K) of tunnelling, which was calculated again with the walls' scattering added to the modes' widths. The values by axis within one grain include tunnelling.", "Tunnelling isn't calculated again for the mean value with one isotope of each element, but is held at 0.11 W/(m K).", "No value is given without four-phonon scattering, since it came out over three times as high or unphysical, as can happen where a mode has almost no three-phonon decay on the mesh.", "By the fitted force constants, the lowest optical mode at Γ is 33 cm⁻¹, moving the atoms mostly perpendicular to c, with 53% of its kinetic energy on As, 37% on Rb and 10% on K; and the lowest mode of the waves that double the cell, at q = (0, 0, 3/2), is 15 cm⁻¹, moving the atoms mostly perpendicular to c, with 48% of its kinetic energy on Rb and 44% on As. Under 40 cm⁻¹ the fit can be off by tens of cm⁻¹, and can hide a weak instability. A mode can be low because its atoms are heavy, so these shares needn't show which atom is held most loosely.", "A separate calculation of its harmonic spectrum, by frozen waves, found no imaginary mode at its own wavevectors."]}, "run_times": {"this_property": ["Drawing of randomly displaced supercells: 1 s on 4 vCPUs (AMD EPYC).", "r²SCAN+rVV10 single point, 84 runs: from 5 s (21 atoms, 12 k-points) to 29 s (35 atoms, 6 k-points) on 16 vCPUs, summing to 20 min.", "r²SCAN+rVV10 single point, 34 runs: from 17 s (21 atoms, 2×2×2 k-mesh) to 32 s (28 atoms, 6 k-points) on 4 vCPUs (Intel Xeon), summing to 13 min.", "r²SCAN DFPT permittivity and Born charges with their ground state (7 atoms, 108 k-points, further k-points of its own for the field's response): 29 s on 16 vCPUs (Intel Xeon).", "phono3py and FourPhonon, phonon Boltzmann transport with three-phonon scattering and randomly sampled four-phonon processes, after a fit of force constants to given forces (7 atoms, 1,521 three-phonon q-points): 3.1 min on 16 vCPUs (AMD EPYC).", "Together these used 7.2 vCPU-hours."]}}